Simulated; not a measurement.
{"formula": "TiGaAl", "space_group": "Cmcm", "property": "orbital make-up of the electronic states", "method": {"name": "r²SCAN, with Löwdin's projections of the states", "program": "our DFT code", "known_error": "In our tests on 61 crystals, our DFT code and VASP agreed within 0.05 eV on a centre and 1 point on a share nine times in ten, but another choice of orbitals often changes a share by 10 to 60% of itself, and typically moves a centre by 0.1 eV, or by 0.3 for an early metal's d and 0.7 for a metal's p."}, "notes": ["Our DFT code projects the states on free atoms' orbitals, made orthogonal by Löwdin's method, and our own script averages over energy, so counts and shares are approximate.", "A shell's centre is the mean energy of the middle 80% of its filled states, over all its element's atoms, and its marks are the means around their 10% and 90% points. Its count includes its share of the bonds, so a formally empty shell has one too.", "Energies are from the Fermi level, and states are counted down to −17 eV. A shell may have gaps between its marks, so its centre is a mean and needn't be a level. Weight in a distant band can pull a mark far out, and the centre too.", "Densities of states are of both spins, and are converged to about 5%, except beside narrow peaks and in dips. Those at the Fermi level are averaged over about 0.1 eV, so beside a steep edge they take in its tail.", "The rest of the states lies in shells that aren't named, such as most elements' outer s, or in no orbital, as between the atoms. Most metals' empty p shells aren't projected on, so their neighbours' counts and shares take in part of that weight."], "caution": "The crystal's structure or ground state is in some doubt; see the notes after the results.", "structure": {"cell": {"a": 3.872, "b": 13.237, "c": 3.709}, "sites": [["Ti", "4c", 0, 0.0853, 0.25], ["Ga", "4c", 0, 0.4253, 0.25], ["Al", "4c", 0, 0.7472, 0.25]], "relaxed_in": "r²SCAN", "starting_structure": "a calculated one from the Alexandria database"}, "values": {"filled_shells": {"Ti 3d": {"electrons_per_atom": 3.0, "centre_eV": -1.38, "lower_mark_eV": -4.5, "upper_mark_eV": -0.2}, "Ga 4s": {"electrons_per_atom": 1.1, "centre_eV": -6.35, "lower_mark_eV": -9.3, "upper_mark_eV": -2.2}, "Ga 4p": {"electrons_per_atom": 2.3, "centre_eV": -3.13, "lower_mark_eV": -7.4, "upper_mark_eV": -0.7}, "Al 3p": {"electrons_per_atom": 2.2, "centre_eV": -3.41, "lower_mark_eV": -8.0, "upper_mark_eV": -0.6}}, "states_at_the_fermi_level_per_eV_per_atom": 0.56, "mean_states_per_eV_per_atom_in_ranges_from_the_fermi_level": {"−1.5 to 0 eV": 0.74, "−0.3 to 0 eV": 0.67, "0 to 0.3 eV": 0.53, "0 to 1.5 eV": 0.49}, "shares_at_the_fermi_level_percent": {"Ti 3d": 68, "Ga 4p": 13, "Al 3p": 12, "Ga 4s": 2, "the rest": 6}, "states_at_the_fermi_level_per_eV_per_atom_of_its_element": {"Ti 3d": 1.15, "Ga 4s": 0.034, "Ga 4p": 0.22, "Al 3p": 0.2}}, "ground_state": {"method": "r²SCAN", "program": "our DFT code", "energy_above_hull_meV_per_atom": 77, "magnetic_order": "antiferromagnetic", "kind_of_order_is_decided_in_this_method": false}, "notes_on_the_results": {"notes": ["Within 1.5 eV of the Fermi level the density of states, per eV and atom and averaged over about 0.1 eV, is highest (0.83) at −0.80 eV. It stays above half of that from −2.63 to +0.47 eV, which reaches beyond those 1.5 eV. Within 1.5 eV of the Fermi level it is lowest (0.37) at +0.80 eV.", "The remaining notes are on the crystal's structure and ground state.", "The crystal lies 77 meV per atom above another structure of this formula, one from OQMD in space group I4_1/amd.", "The magnetic order is undecided, since the lowest states are too close to rank with confidence. DFT often gives a metal weak moments that the real one lacks, so this one's may not be real."]}, "run_times": {"this_property": ["Our DFT code, r²SCAN single point with density of states (12 atoms, 300 k-points, 1,620-point k-mesh for the density of states, spin-polarised): 30 s on 16 vCPUs (AMD EPYC)."]}}